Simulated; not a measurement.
{"series": "Adsorption of ethyl compounds, EtX, on bare α-Al₂O₃(0001), beyond DFT", "what_changes": "the head group X", "about": "These values are gathered from the members' own records, and the series may have further members that aren't given here. A pair of members is compared in the methods that have both. The methods disagree on it if two put it in opposite orders, each by more than any stated margin, and it's otherwise too close to tell if one is within that margin. Signs are counted likewise. A percentage is null where the mean size is within the margin. Agreement between methods doesn't show that they're right.", "quantities": [{"quantity": "adsorption energy, in eV", "methods_and_checks": ["Plane-wave PAW DFT, with one adsorbate in a periodic slab's cell. A learned potential proposed the poses, r²SCAN+rVV10 relaxed the best, and the other functionals took its lowest structure, which they relaxed again on metals and left as it was elsewhere, so another form may be lower in them. Each value is for the lowest structure found in which the adsorbate stays whole, counted from the clean slab and the free adsorbate, and is negative for binding. A member that reacted in every start, or in effect in its lowest structure, is missing. Reactions weren't searched for and no barrier was calculated, so a member with no remark on a lower product may be only metastable too. Members can also differ in their cell, as each one's coverage shows, and unlike surfaces in their slab's thickness and in how fully they're ended. The methods beyond DFT are single points on r²SCAN+rVV10's structures. The RPA takes the whole slab and PBEsol's orbitals, and rSE adds renormalised single excitations. A CCSD(T)-corrected value is RPA+rSE's on the slab, or failing that r²SCAN+rVV10's, plus CCSD(T)'s difference from it on a capped cluster."], "members": [{"member": "EtOH", "note": "0.7 per nm²; O bonded to the surface's Al at 1.90 Å; in RPA+rSE its class passed our check against measurements", "RPA+rSE": -1.7, "RPA": -1.58, "r²SCAN+rVV10": -1.76, "rev-vdW-DF2": -1.59, "RPBE-D3": -1.53, "HSE06-D3": -1.76, "ωB97M-V": -1.76}, {"member": "EtSH", "note": "0.7 per nm²; S bonded to the surface's Al at 2.42 Å; in r²SCAN+rVV10 its class is unchecked against measurements; in RPA+rSE its class passed our check against measurements", "RPA+rSE": -1.36, "RPA": -1.19, "r²SCAN+rVV10": -1.42, "rev-vdW-DF2": -1.29, "RPBE-D3": -1.34, "HSE06-D3": -1.54, "ωB97M-V": -1.39}], "agreement": {"margin": 0.05, "all methods": {"on_each_member's_sign": {"agree": 2, "disagree": 0}, "on_each_pair's_order": {"agree": 1, "disagree": 0}}, "RPA against RPA+rSE": {"on_each_member's_sign": {"agree": 2, "disagree": 0}, "on_each_pair's_order": {"agree": 1, "disagree": 0}, "mean_difference": 0.145, "mean_absolute_difference_as_percent_of_the_mean_size": 9.5, "mean_absolute_difference_in_changes_between_members_as_percent_of_their_mean_size": 14.7}, "r²SCAN+rVV10 against RPA+rSE": {"on_each_member's_sign": {"agree": 2, "disagree": 0}, "on_each_pair's_order": {"agree": 1, "disagree": 0}, "mean_difference": -0.06, "mean_absolute_difference_as_percent_of_the_mean_size": 3.9, "mean_absolute_difference_in_changes_between_members_as_percent_of_their_mean_size": 0.0}, "rev-vdW-DF2 against RPA+rSE": {"on_each_member's_sign": {"agree": 2, "disagree": 0}, "on_each_pair's_order": {"agree": 1, "disagree": 0}, "mean_difference": 0.09, "mean_absolute_difference_as_percent_of_the_mean_size": 5.9, "mean_absolute_difference_in_changes_between_members_as_percent_of_their_mean_size": 11.8}, "RPBE-D3 against RPA+rSE": {"on_each_member's_sign": {"agree": 2, "disagree": 0}, "on_each_pair's_order": {"agree": 1, "disagree": 0}, "mean_difference": 0.095, "mean_absolute_difference_as_percent_of_the_mean_size": 6.2, "mean_absolute_difference_in_changes_between_members_as_percent_of_their_mean_size": 44.1}, "HSE06-D3 against RPA+rSE": {"on_each_member's_sign": {"agree": 2, "disagree": 0}, "on_each_pair's_order": {"agree": 1, "disagree": 0}, "mean_difference": -0.12, "mean_absolute_difference_as_percent_of_the_mean_size": 7.8, "mean_absolute_difference_in_changes_between_members_as_percent_of_their_mean_size": 35.3}, "ωB97M-V against RPA+rSE": {"on_each_member's_sign": {"agree": 2, "disagree": 0}, "on_each_pair's_order": {"agree": 1, "disagree": 0}, "mean_difference": -0.045, "mean_absolute_difference_as_percent_of_the_mean_size": 2.9, "mean_absolute_difference_in_changes_between_members_as_percent_of_their_mean_size": 8.8}}}]}